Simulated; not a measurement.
{"formula": "KCu4AsS4", "space_group": "P2_1", "property": "relaxed structure and ground state", "method": {"name": "optB88-vdW", "program": "VASP 6.6.1", "in_general": "The crystal is relaxed with density functional theory in VASP, a plane-wave PAW code, using optB88-vdW, a nonlocal van der Waals functional, with spin. DFT starts from a learned potential's guess (PET-MAD or PET-OMat) where that lies near the starting structure, and from the starting structure too where the guess goes far. A few collinear magnetic orders are tried wherever a moment survives, and the relaxation keeps the starting symmetry unless such an order lowers it. All this is at 0 K, for perfectly ordered crystals, without zero-point energy, spin–orbit coupling or a Hubbard U. VASP gives the energies, forces and stresses, and our own optimiser moves the atoms and the cell, with the stress corrected for the finite cutoff."}, "values": {"volume_Å3_per_atom": 19.73, "density_g_per_cm3": 4.18, "formation_energy_eV_per_atom": -0.443, "band_gap_eV": 1.25, "least_direct_gap_eV": 1.3, "magnetic_order": "none"}, "structure": {"cell": {"a": 6.53, "b": 6.434, "c": 9.618, "beta": 102.48}, "sites": [["K", "2a", 0.1755, 0, 0.1376], ["Cu", "2a", 0.1314, 0.496, 0.3861], ["Cu", "2a", 0.2061, 0.1479, 0.5436], ["Cu", "2a", 0.4227, 0.1194, 0.8776], ["Cu", "2a", 0.4795, 0.8657, 0.5113], ["As", "2a", 0.303, 0.6446, 0.7499], ["S", "2a", 0.0376, 0.4461, 0.6031], ["S", "2a", 0.1097, 0.9086, 0.8128], ["S", "2a", 0.3367, 0.441, 0.9512], ["S", "2a", 0.4391, 0.63, 0.3397]], "relaxed_in": "optB88-vdW", "starting_structure": "a measured one from the Crystallography Open Database", "before_relaxation": {"space_group": "P2_1", "cell": {"a": 6.616, "b": 6.387, "c": 9.557, "beta": 103.38}, "sites": [["K", "2a", 0.1787, 0, 0.1367], ["Cu", "2a", 0.1379, 0.4965, 0.3891], ["Cu", "2a", 0.2065, 0.1414, 0.5634], ["Cu", "2a", 0.426, 0.1211, 0.8755], ["Cu", "2a", 0.4773, 0.8515, 0.5144], ["As", "2a", 0.2947, 0.6365, 0.7478], ["S", "2a", 0.035, 0.4436, 0.6034], ["S", "2a", 0.1169, 0.9042, 0.8069], ["S", "2a", 0.3341, 0.4398, 0.9491], ["S", "2a", 0.4385, 0.6191, 0.3415]]}}, "measured": ["Measured at an unlisted temperature: a = 6.616 Å, b = 6.387 Å, c = 9.557 Å and β = 103.38° (Yao et al., Journal of Solid State Chemistry, 2012; COD 1562758). The relaxed volume is 0.4% larger. In the measured cell, the relaxed fractional coordinates put every atom within 0.19 Å of its measured place."], "notes_on_the_results": {"notes": ["Relaxed KCu₄AsS₄: space group P2_1, 20 atoms in the primitive cell, 19.73 Å³ per atom, 4.18 g/cm³", "Neighbours: K has 7 S at 3.12 to 3.63 Å, 2 Cu at 3.35 and 3.62 Å and 2 As at 3.47 and 3.64 Å [2 more S at 4.25 to 4.31 Å]. Cu1 has 4 S (1 at 2.27, 2 at 2.32 and 1 at 3.11 Å) and 3 Cu (1 at 2.63, 1 at 2.65 and 1 at 2.69 Å) [CuS₄, with angles of 86 to 129°; 1 more S at 3.71 Å]. Cu2 has 3 S (1 at 2.29, 1 at 2.34 and 1 at 2.35 Å) and 4 Cu (1 at 2.61, 2 at 2.63 and 1 at 2.69 Å). Cu3 has 4 S at 2.30 to 2.45 Å [CuS₄ tetrahedron, angles 104 to 114°]. Cu4 has 2 S at 2.21 and 2.22 Å (169° apart), 3 Cu (1 at 2.61, 1 at 2.63 and 1 at 2.65 Å) and 1 As at 3.12 Å [1 more As at 3.62 Å]. As has 3 S (1 at 2.28, 1 at 2.31 and 1 at 2.36 Å), 2 Cu at 3.12 and 3.32 Å and 1 K at 3.47 Å. S1 has 4 Cu (3 at 2.29 to 2.34 and 1 at 3.11 Å), 1 As at 2.36 Å and 1 K at 3.13 Å. S2 has 2 Cu at 2.27 and 2.42 Å, 1 As at 2.28 Å and 2 K at 3.12 and 3.31 Å. S3 has 2 Cu at 2.30 and 2.32 Å, 1 As at 2.31 Å and 3 K (1 at 3.29, 1 at 3.49 and 1 at 3.63 Å). S4 has 5 Cu at 2.21 to 2.45 Å and 1 K at 3.31 Å.", "DFT ends in this structure both from the starting structure and from a learned potential's guess.", "Formation energy: −0.443 eV per atom, from bcc K (space group Im-3m), fcc Cu (space group Fm-3m), grey As (space group R-3m) and orthorhombic S₈ (space group Fddd).", "Magnetism: no moments survive from a start with parallel spins.", "Band gap (optB88-vdW): 1.25 eV, indirect, from a point near k = (0.14, 0.03, −0.13) to the zone-boundary point k = (0, 0, 0.5). The least direct gap is 1.30 eV, at a point near k = (0.18, 0, −0.27). Here k is in the reciprocal axes of the conventional cell."]}, "run_times": {"this_calculation": ["VASP, optB88-vdW single point, 3 runs (20 atoms): from 49 s (12 k-points, spin-polarised, light settings) to 1.9 min (48 k-points) on 32 vCPUs (AMD EPYC), summing to 3.6 min.", "The learned potential PET-OMat, finite-difference Hessian to precondition DFT's relaxation, 2 runs (20 atoms): 11 to 13 s each on 4 vCPUs (AMD EPYC).", "VASP, optB88-vdW relaxation, 2 runs (20 atoms, 12 k-points): 2.9 min (5 steps) and 3.8 min (7 steps) on 32 vCPUs (AMD EPYC).", "VASP, optB88-vdW single point with band energies (20 atoms, 24 k-points, bands at 111 k-points): 5.7 min on 32 vCPUs (AMD EPYC).", "Together these used 8.6 vCPU-hours."]}}